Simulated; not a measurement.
{"formula": "Pt2MnAl", "space_group": "I4/mmm", "property": "relaxed structure and formation energy", "method": {"name": "r²SCAN", "program": "our DFT code", "known_error": "On magnetic metals in our tests, it missed measured formation enthalpies by 0.08 eV per atom and volumes by 2% on average. Its competing phases and elements may have used one too. Put on one zero, their energies agreed within 0.13 meV per atom in nine of ten, but about one magnetic run in fifty ended in another state."}, "notes": ["A learned potential took the relaxation's first steps, and DFT finished it. No distortion of lower symmetry was looked for, except any that an order of spins or orbitals brings, so the crystal may be unstable against one.", "The values with spin–orbit coupling rest on a further run, with no atom moved and the spins started along c. All the others leave it out. In our tests on six compounds, our DFT code and VASP differed by 0.01 eV per atom on average in the coupling's effect on the formation energy.", "The hull is built from a list of measured and predicted phases of these elements, in the same method. Most of those were relaxed by a learned potential and then loosely by DFT, which in a few left the potential's cell as it was.", "In our tests the cohesive energies of 22 transition metals missed by 0.4 eV per atom on average, and a compound carries its elements' errors in proportion.", "The states at the Fermi level are averaged over about 0.1 eV.", "The formation energy is relative to fcc Pt, antiferromagnetic δ-Mn (lower in r²SCAN than its usual form) and fcc Al.", "r²SCAN can give a metal moments that are too large, or that the real one lacks, and can choose the wrong order."], "caution": "Some of these results are doubtful; see the notes after them.", "structure": {"cell": {"a": 4.541, "c": 5.687}, "sites": [["Pt", "4d", 0, 0.5, 0.25], ["Mn", "2a", 0, 0, 0], ["Al", "2b", 0, 0, 0.5]], "relaxed_in": "r²SCAN", "before_relaxation": {"source": "a calculated one from the Materials Project", "space_group": "Fm-3m", "cell": {"a": 6.202}, "sites": [["Pt", "8c", 0.25, 0.25, 0.25], ["Mn", "4a", 0, 0, 0], ["Al", "4b", 0.5, 0.5, 0.5]]}}, "values": {"formation_energy_eV_per_atom": -0.881, "energy_above_hull_meV_per_atom": 54, "cohesive_energy_eV_per_atom": 5.43, "band_gap_eV": 0.0, "states_at_fermi_level_per_eV_per_atom": 0.26, "unenhanced_sommerfeld_coefficient_mJ_per_K2_per_mol_of_atoms": 0.61, "density_g_per_cm3": 13.37, "volume_Å3_per_atom": 14.66, "magnetic_order": "antiferromagnetic", "kind_of_order_is_decided_in_this_method": false, "net_moment_μB_per_formula_unit": 0.0, "formation_energy_with_spin_orbit_eV_per_atom": -0.852, "band_gap_with_spin_orbit_eV": 0.0, "states_at_fermi_level_with_spin_orbit_per_eV_per_atom": 0.27, "dimensions_of_bonding": 3, "is_polar": false, "nearest_neighbours_Å": {"Pt–Al": 2.68, "Pt–Mn": 2.68}, "neighbours": {"Pt": "4 Mn at 2.68 Å, 4 Al at 2.68 Å and 2 Pt at 2.84 Å", "Mn": "8 Pt at 2.68 Å and 2 Al at 2.84 Å", "Al": "8 Pt at 2.68 Å and 2 Mn at 2.84 Å"}, "lowest_mixture_of_other_formulas": [{"formula": "PtAl", "space_group": "P2_13", "share_of_atoms": 0.5, "formation_energy_eV_per_atom": -1.11, "structure_is_from": "the Materials Project"}, {"formula": "MnPt", "space_group": "P4/mmm", "share_of_atoms": 0.5, "formation_energy_eV_per_atom": -0.76, "structure_is_from": "the Materials Project"}], "energy_above_that_mixture_meV_per_atom": 54}, "notes_on_the_results": {"notes": ["The crystal's relaxation began in space group Fm-3m with 4 atoms in the primitive cell, and didn't keep that symmetry.", "Another structure of this formula, one from the Materials Project in space group Fm-3m, lies 21 meV per atom above the crystal.", "The magnetic order is undecided, since the lowest states are too close to rank with confidence.", "Its electrons could fill whole bands, but these overlap the next by at least 1.98 eV."]}, "run_times": {"relaxation_and_ground_state": ["Our DFT code, r²SCAN single point, 5 runs (spin-polarised): from 4 s (4 atoms, 6×6×6 k-mesh) to 11 s (8 atoms, 512 k-points, light settings) on 4 vCPUs (AMD EPYC), summing to 36 s.", "Our DFT code, r²SCAN single point, 6 runs (spin-polarised): from 7 s (16 atoms, 256 k-points, light settings) to 20 s (16 atoms, 1,024 k-points) on 16 vCPUs (AMD EPYC), summing to 78 s.", "Our DFT code, r²SCAN relaxation (4 atoms, 9×9×9 k-mesh, spin-polarised, 5 steps): 9 s on 4 vCPUs (AMD EPYC).", "Our DFT code, r²SCAN relaxation, 5 runs (spin-polarised): from 8 s (8 atoms, 392 k-points, 5 steps) to 70 s (16 atoms, 1,024 k-points, 8 steps) on 16 vCPUs (AMD EPYC), summing to 1.9 min.", "Our DFT code, r²SCAN single point with band energies (16 atoms, 1,024 k-points, bands at 90 k-points, spin-polarised): 33 s on 16 vCPUs (AMD EPYC).", "Our DFT code, r²SCAN single point with density of states (16 atoms, 75 k-points, 600-point k-mesh for the density of states, spin-polarised): 11 s on 16 vCPUs (AMD EPYC).", "Our DFT code, r²SCAN+SOC single point with density of states (16 atoms, 75 k-points, 600-point k-mesh for the density of states): 2.1 min on 16 vCPUs (AMD EPYC).", "Together these used 1.7 vCPU-hours."]}}